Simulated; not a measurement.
{"molecule": "Ge(OMe)4", "what": "The cross section and rate for the ionisation of tetramethoxygermane by electrons, with its polarisability, in the gas", "formula": "C4H12GeO4", "ligands": {"OMe": "methoxo"}, "about": "Each species is calculated as one molecule in vacuum, in its lowest form found. Molecules are chosen to fill series, and some have never been made.", "series": ["The ions of M(OMe)4, in the gas", "The ions of Ge(OMe)3X, in the gas", "The ions of GeX4, in the gas", "The ions of GeH₄₋ₙ(OMe)ₙ, in the gas", "The ions of GeMe₄₋ₙ(OMe)ₙ, in the gas", "The ions of GeCl₄₋ₙ(OMe)ₙ, in the gas", "The ions of Ge(OMe)ₙ, in the gas"], "method": {"structure": "The lowest form found of the neutral, a singlet, from starts that the learned potential OrbMol-v2 proposed. It was relaxed in ωB97X-D3(BJ), in PySCF.", "cross_section": "The binary-encounter-Bethe (BEB) model of Kim and Rudd (Phys. Rev. A 50, 3954), a formula with no fitted constant, on the binding and kinetic energies of Hartree–Fock orbitals from PySCF 2.15.1. Those are in def2-TZVP. The level with the largest share (96%) of the orbital that ωB97X-D3(BJ)'s ion lacks is moved to ωB97M-V's vertical ionisation energy, as is any that lies above that, and the others keep Hartree–Fock's energies, which are often too deep. The rates depend strongly on those levels, so they're rougher than the peak. It's the total over all the ions that a collision gives, but leaves out excitation followed by autoionisation. Orbitals of like energies are listed together. Atoms beyond Ne have that basis uncontracted, and SBKJC core potentials, after Huo and Kim (Chem. Phys. Lett. 319, 576). Ionisation from those cores is left out.", "on_G₀W₀'s_levels": "The same sum, on ωB97X-D3(BJ)'s orbitals in that basis, with their binding energies from PySCF's G₀W₀ (density-fitted, by analytic continuation), and with no level moved. Each estimates a band of the photoelectron spectrum, without spin–orbit coupling, though beyond about 20 eV a real band often breaks up into satellites. Levels that DFT puts deeper than 40 eV only keep DFT's energies, and are marked so. A level's make-up is Löwdin's, in the free atoms' orbitals.", "dipole_and_polarisability": "ωB97M-V without its VV10 term, in PySCF, with all electrons in x2c-TZVPPall and diffuse functions. The polarisability is the electronic part alone, from the dipole in small static fields."}, "checks_against_measurements": ["On 13 measured peak cross sections of main-group molecules (etchants, CO2 and halides of Si, Ga, Ge and Sn), BEB on Hartree–Fock's levels is off by a mean of 1.54 Å² (20.6%), and it misses the limits that were set beforehand (20% in values, 50% in their differences, and 85% of those with the right sign). Its mean signed error is -9.8%, and its largest is 3.71 Å². Its differences between related molecules are 38% off, and 10 of the 11 that are clearly not zero have the right sign. On those 13, BEB on G₀W₀'s levels is off by 22.7%, and misses the limits too. On 7 more (alcohols, oxides of nitrogen and C2H2), which are too few to judge, the two are off by 12.5% and 20.6%, or 16.1% and 19.5% with a rough value for SiMe4.", "The rates, and the cross sections away from the peak, aren't checked.", "On 240 measured photoelectron bands up to 20 eV, of 50 small closed-shell molecules with no metal (matched in order), G₀W₀ is off by a mean of 0.24 eV (1.6%) and at most 1.0 eV, which passes the limit of 3% that was set beforehand. On 58 measured first bands of closed shells, many with heavy atoms, G₀W₀ is off by a mean of 0.15 eV (1.3%) and at most 0.5 eV, which passes the limit of 3% that was set beforehand. Radicals' aren't checked.", "On 16 measured polarisabilities (of hydrides, halides, three metallocenes and OsO4), ωB97M-V is off by a mean of 0.31 Å³ (3.6%), which passes the limit of 6% that was set beforehand, as do its trends. It had no case like this one, so this counts as unchecked."], "vertical_ionisation_energy_eV": {"ωB97M-V": 10.39, "PBE0-D3(BJ)": 9.82, "r²SCAN-D4": 9.31, "B2GP-PLYP-D3(BJ)": 10.36, "CCSD(T)": 10.55}, "Hartree–Fock_orbitals_[binding_eV,kinetic_eV,electrons]": [[12.2, 53.4, 6, "moved to the ionisation energy"], [12.3, 52.8, 2], [12.8, 49.9, 4], [13.2, 43.3, 2], [13.8, 44.9, 2], [16.1, 43.3, 6], [16.1, 48.9, 2], [16.8, 35.9, 6], [17.1, 35.3, 2], [17.8, 39.1, 6], [20.0, 40.6, 2], [24.9, 41.9, 6], [25.4, 38.6, 2], [36.1, 70.3, 6], [37.2, 64.2, 2], [306.9, 436.0, 8], [559.3, 794.4, 8]], "BEB_cross_section_Å²": {"12 eV": 0.424, "15 eV": 1.78, "20 eV": 5.29, "30 eV": 11.7, "50 eV": 17.7, "70 eV": 19.5, "100 eV": 19.6, "200 eV": 16.2, "500 eV": 9.83, "1000 eV": 6.04}, "its_peak": {"eV": 85, "Å²": 19.7}, "BEB_rate_coefficient_for_Maxwellian_electrons_m³_per_s": {"kT = 2 eV": {"value": 2.8e-16, "with_the_methods'_highest_and_lowest_ionisation_energies": [2.6e-16, 4.8e-16]}, "kT = 3 eV": {"value": 2.6e-15, "with_the_methods'_highest_and_lowest_ionisation_energies": [2.5e-15, 3.6e-15]}, "kT = 5 eV": {"value": 1.9e-14, "with_the_methods'_highest_and_lowest_ionisation_energies": [1.9e-14, 2.3e-14]}, "kT = 10 eV": {"value": 1.1e-13, "with_the_methods'_highest_and_lowest_ionisation_energies": [1.1e-13, 1.3e-13]}}, "on_G₀W₀'s_levels": {"G₀W₀_levels_[binding_eV,kinetic_eV,electrons,make-up]": [[10.9, 56.9, 8, "74% O 2p"], [11.6, 53.6, 4, "63% O 2p"], [12.1, 46.1, 2, "48% O 2p, 23% H 1s"], [12.7, 50.0, 2, "50% O 2p"], [15.0, 40.5, 6, "42% C 2p, 31% O 2p"], [15.0, 48.5, 2, "48% O 2p, 33% C 2p"], [15.6, 34.2, 8, "47% C 2p, 26% O 2p"], [16.4, 39.5, 6, "43% O 2p, 32% C 2p"], [18.4, 41.4, 2, "38% O 2p, 21% C 2p"], [22.3, 43.8, 6, "38% C 2s, 32% H 1s"], [22.8, 39.2, 2, "37% C 2s, 25% H 1s"], [30.7, 70.5, 6, "66% O 2s"], [31.6, 63.1, 2, "62% O 2s"], [280.8, 435.6, 8, "99% C 1s", "DFT's"], [522.9, 793.8, 8, "100% O 1s", "DFT's"]], "BEB_cross_section_Å²": {"12 eV": 0.385, "15 eV": 2.05, "20 eV": 6.5, "30 eV": 13.5, "50 eV": 20.0, "70 eV": 21.7, "100 eV": 21.7, "200 eV": 17.8, "500 eV": 10.7, "1000 eV": 6.56}, "its_peak": {"eV": 82, "Å²": 21.9}, "BEB_rate_coefficient_for_Maxwellian_electrons_m³_per_s": {"kT = 2 eV": 3.1e-16, "kT = 3 eV": 3.1e-15, "kT = 5 eV": 2.3e-14, "kT = 10 eV": 1.3e-13}, "agreement": "Its first level, at 10.81 eV, is 4% above ωB97M-V's vertical ionisation energy. Its peak is 11% above that on Hartree–Fock's levels, and its rate at kT = 3 eV is 18% above theirs."}, "in_ωB97M-V": {"dipole_moment_D": 0.02, "mean_polarisability_Å³": 14.0}, "atoms_in_ωB97X-D3(BJ)_Å": "Ge 0.000 0.000 0.000; C -1.221 -0.726 2.334; O -0.395 -1.156 1.258; H -1.362 -1.582 3.012; H -0.755 0.101 2.895; H -2.212 -0.395 1.977; C -1.941 -0.522 -1.849; O -1.373 0.460 -0.988; H -1.208 -0.882 -2.590; H -2.320 -1.389 -1.279; H -2.785 -0.056 -2.379; C 2.315 -1.373 -0.463; O 1.177 -0.756 -1.056; H 2.919 -0.646 0.107; H 2.936 -1.783 -1.275; H 2.022 -2.194 0.212; C 0.833 2.601 -0.017; O 0.587 1.453 0.787; H 1.605 2.403 -0.781; H -0.085 2.944 -0.524; H 1.194 3.403 0.645", "run_times": ["ωB97X-D3(BJ) relaxations of a neutral species, with its vibrations, and its single points in four functionals and with spin–orbit coupling, and its ions at that structure, its Hartree–Fock orbitals and its dipole in small fields, in PySCF (21 atoms): 1,767 s on 8 vCPUs (AMD EPYC).", "ωB97X-D3(BJ) single points of a neutral and its cation, with the neutral's Hartree–Fock orbitals and G0W0 levels, in PySCF (21 atoms): 202 s on 8 vCPUs (AMD EPYC)."]}